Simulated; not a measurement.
{"formula": "RuIrS4", "space_group": "P2_1/c", "property": "Mössbauer parameters", "of": {"nucleus": "99Ru"}, "method": {"name": "r²SCAN", "program": "dft", "known_error": "In our tests its isomer shifts missed 11 measured ones by 0.06 mm/s on average, of a range of 1.9."}, "notes": ["The parameters are for atoms at rest. Velocities are for the γ ray of 89.4 keV. The coupling is eQVzz, for the excited level's tabulated quadrupole moment Q of +231 mb (Stone, IAEA, INDC(NDS)-0833, 2021).", "The hyperfine field rests on the calculated magnetic order, leaves out its orbital and dipolar parts, which can be as large, and isn't given as a value. In our tests on two oxides, with parallel spins, it was 0.9 and 2.9 times the measured one.", "The isomer shift is against Ru metal, from the density at the nucleus by a straight line that is fitted to the measured shifts of 11 sites. Four of those are complex ions, which we calculated in salts of our own choice. We haven't compared this nucleus's calculated couplings with measured ones.", "Spin–orbit coupling is left out, which can move the gradients at and beside Ir. In our tests it moved some heavy elements' by next to nothing, and Bi's in Bi₂Se₃ by over half.", "The gradients are those of the magnetic state, whose order, uneven filling of the orbitals or slight distortion can give a site a gradient or an asymmetry that the structure's symmetry forbids."], "caution": "The crystal's structure or ground state is in some doubt; see the notes after the results.", "values": {"sites": {"Ru": {"isomer_shift_mm_per_s": -0.43, "quadrupole_coupling_mm_per_s": -0.32, "Vzz_1e21_V_per_m2": -4.18, "asymmetry": 0.37, "Vzz_axis": "at 42° to its shortest bond (to S)", "contact_hyperfine_field_T": null}}}, "structure": {"cell": {"a": 5.667, "b": 5.665, "c": 5.673, "beta": 90.51}, "sites": [["Ru", "2a", 0, 0, 0], ["Ir", "2d", 0.5, 0, 0.5], ["S", "4e", 0.1177, 0.1204, 0.6203], ["S", "4e", 0.3706, 0.6266, 0.6274]], "relaxed_in": "r²SCAN", "starting_structure": "a calculated one from the Alexandria database"}, "ground_state": {"method": "r²SCAN", "program": "dft", "energy_above_hull_meV_per_atom": 71, "magnetic_order": "ferromagnetic", "kind_of_order_is_decided_in_this_method": false}, "notes_on_the_results": {"notes": ["At Ru the calculation gives a contact hyperfine field of −1.4 T, counted as positive along the crystal's net spin moment.", "By Löwdin's projections, Ru's d orbitals hold 7.29 electrons, and dxy + dx²−y² − (dxz + dyz)/2 − dz² is −0.17, with z along the axis of Vzz. These counts move charge from anions to cations, so they compare only between sites with like neighbours, and to about 0.03 electron. A positive imbalance makes Vzz more positive, but uneven p orbitals, which aren't counted, often outweigh it.", "The remaining notes are on the crystal's structure and ground state.", "The magnetic order is undecided, since no order with opposed spins was tried. DFT often gives a metal weak moments that the real one lacks, so this one's may not be real."]}, "run_times": {"this_property": ["r²SCAN single point with electric field gradients, 2 runs (12 atoms, spin-polarised): 45 s (490 k-points) and 85 s (1,008 k-points) on 16 vCPUs (AMD EPYC).", "r²SCAN single point (12 atoms, 490 k-points, spin-polarised): 49 s on 16 vCPUs (Intel Xeon).", "Together these used 48 vCPU-minutes."]}}